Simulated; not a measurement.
{"material": "amorphous SiO₂/largely crystalline HfO₂ with an oxide layer of 75% Al and 25% W", "family": "dipole layers between amorphous silica and largely crystalline hafnia", "design": {"dopant": "W", "codopant": "Al", "share": 75}, "added_cations_1e14_per_cm2": {"Al": 5.44, "W": 1.81}, "method": "Learned potentials made this structure. NEP89 quenched the two films, and PET-MAD relaxed them, and then, with every mass set to 25 u, melted the middle of the stack at 5000 K, held it at 3200 K for 4.5 ps, cooled it to 1400 K in 9 ps and then to 100 K, and relaxed it. r²SCAN at 500 eV (PAW, Γ point, dipole correction) then relaxed it for up to 12 steps, towards 0.12 eV/Å. Atoms tagged 0 stayed where the potentials put them, and those tagged 2 moved as one body. The undoped stacks' and crystalline oxides' values were calculated beforehand in the DFT code, with the same PAW files. A threshold shift is the vacuum step of a blank, which is the same stack with a layer of HfO₂, less this stack's.", "check_against_measurements": "This method missed its check: for six elements, differences between mean shifts were 0.32 V off, where 0.25 was allowed and predicting no change gives 0.44. That supports a large change's direction, and not its size. The other quantities are unchecked. Measured with Al alone, in other stacks: +40 mV for each 10¹⁴/cm² (Suarez-Segovia et al., IEEE Electron Device Letters), and +0.12 V for 0.56 nm of its oxide (Zheng et al., IEEE Transactions on Electron Devices, 2022). No measured shift was compared for W.", "limits": "There is no silicon channel, gate metal or fixed charge, and the layer was put at the interface by hand. The potentials have no explicit long-range electrostatics. PET-MAD's energies favour large dipoles more than r²SCAN's do, so it probably exaggerates differences between layers. The slab's free faces can set its gap. The melt's height is fixed by an assumed volume for each oxide, which the added thickness mostly repeats.", "note": "This is one small glass. Its step scatters from glass to glass by 0.6 to 1.2 V, depending on the layer, so only the mean of many is a prediction. A state's shares are as the DFT code divides it among the atoms, and another division would give other shares.", "zero_of_the_shifts": "The blank only adds HfO₂ to HfO₂, which should shift nothing, yet its vacuum step lies 0.26 ± 0.05 V from that of the stack with no layer, for an unknown cause. So the zero of these shifts is unsure by about that much, and those from the blank were mostly more negative than the measured ones.", "threshold_shift_of_all_cells_V": {"mean": 0.065, "standard_error": 0.077, "cells": 125, "mean_from_the_stack_with_no_layer": 0.329}, "r2SCAN": {"vacuum_step_hafnia_less_silica_eV": -1.804, "slab_gap_eV": 3.317, "highest_filled_state_shares": {"Si": 0.0, "O": 0.95, "Hf": 0.05, "W": 0.0, "Al": 0.01}, "lowest_empty_state_shares": {"Si": 0.01, "O": 0.38, "Hf": 0.06, "W": 0.54, "Al": 0.01}, "threshold_shift_V": -0.029, "largest_force_left_eV_per_angstrom": 0.085, "dopants": {"Al": {"effective_coordination_number": 4.33, "oxygen_bond_angstrom": 1.8, "share_of_its_oxygens_on_Si": 0.33, "share_of_its_oxygens_on_Hf": 0.62}, "W": {"effective_coordination_number": 4.24, "oxygen_bond_angstrom": 1.813, "share_of_its_oxygens_on_Si": 0.22, "share_of_its_oxygens_on_Hf": 0.33}}, "Si_O_Si_bridges": 42, "oxygens_on_one_Si": 12, "O_O_bonds": 0}, "structure_from_the_learned_potentials": {"cell_angstrom": [10.5, 10.5, 29.0], "elements": "Si O O O O Si O Si O O O O O O O O Si O O O O Si Si O Si Si Si Si O O O O O O O O O Si O O O Si Si O O O Si O Si Si Si Si O O Si O O O O O O O Si Si O O Si Si O Si O O Hf O O O Hf O O Hf O Hf Hf Hf O O O Hf Hf Hf O O O O O O O O O O O Hf O Hf Hf O O O Hf Hf O Hf O Hf O O O O O Hf Hf O O O O O Hf O O O O Hf Hf O Hf O O O O O O O Hf Hf O O W Al W Al O O O O Al Al O O O O O O Al O O O Al", "tags": "11111001100110100000000001110111011111111100100110011011011010110000000121211111112121121212121212212222112111111121222221222111221221112222122211111111111111111111111", "positions_angstrom": [[1.344, 9.599, 11.358], [5.699, 3.396, 10.535], [7.878, 9.896, 12.821], [1.649, 8.087, 10.912], [4.002, 10.361, 10.305], [8.188, 0.898, 6.744], [1.486, 5.811, 5.095], [3.922, 0.218, 11.869], [0.377, 6.191, 12.182], [5.612, 6.841, 7.092], [10.018, 4.666, 8.354], [8.665, 1.047, 11.034], [10.397, 4.136, 13.769], [2.063, 1.444, 7.715], [8.812, 6.263, 13.874], [3.98, 1.221, 5.766], [5.26, 0.381, 6.337], [0.76, 6.857, 7.41], [5.217, 0.581, 7.938], [10.128, 4.132, 5.848], [8.543, 2.496, 7.071], [6.962, 6.324, 7.89], [1.515, 7.2, 6.004], [6.756, 0.891, 5.932], [4.861, 9.972, 9.046], [1.613, 6.506, 11.171], [9.4, 2.289, 10.305], [7.819, 1.394, 16.272], [9.312, 0.175, 5.77], [3.869, 1.847, 11.786], [8.226, 3.314, 9.817], [3.0, 6.105, 11.966], [3.102, 7.544, 6.218], [10.426, 9.756, 12.104], [5.079, 10.191, 12.821], [2.497, 10.13, 12.384], [6.264, 9.436, 9.659], [0.671, 3.056, 12.806], [1.407, 10.489, 10.013], [10.312, 1.738, 9.068], [6.572, 5.426, 9.177], [5.101, 2.859, 11.914], [1.259, 4.335, 5.809], [4.125, 8.691, 8.353], [1.488, 5.746, 9.739], [7.865, 5.227, 7.025], [2.407, 1.551, 6.085], [0.696, 6.455, 14.843], [10.318, 5.755, 13.646], [0.943, 5.465, 8.232], [9.067, 4.085, 7.103], [7.731, 9.155, 9.054], [6.211, 2.128, 12.857], [0.387, 9.993, 7.634], [8.909, 10.044, 11.606], [1.034, 1.665, 13.491], [1.448, 0.438, 5.389], [8.729, 9.059, 10.32], [6.454, 7.046, 13.784], [7.754, 7.709, 8.323], [10.345, 2.958, 11.423], [8.077, 10.421, 8.089], [7.029, 4.33, 10.276], [3.138, 4.825, 12.949], [0.643, 8.482, 5.452], [5.111, 9.277, 6.013], [0.287, 9.986, 6.011], [4.492, 8.036, 6.896], [2.027, 2.975, 5.351], [0.948, 0.635, 8.635], [1.867, 4.512, 7.312], [2.066, 3.784, 12.405], [8.421, 9.774, 22.366], [1.246, 7.625, 16.96], [4.54, 9.767, 23.853], [3.798, 2.036, 14.909], [8.046, 0.94, 19.548], [4.81, 3.839, 16.434], [9.349, 1.589, 16.024], [2.297, 9.463, 17.355], [4.054, 8.578, 18.285], [4.853, 7.406, 19.724], [0.586, 1.012, 23.463], [1.228, 0.754, 19.969], [7.306, 1.025, 22.083], [8.523, 6.403, 20.218], [6.601, 8.079, 18.742], [5.838, 1.02, 23.477], [5.799, 2.964, 14.891], [3.178, 6.258, 22.372], [3.165, 10.311, 20.263], [1.731, 9.76, 23.891], [5.81, 5.791, 18.998], [4.54, 6.261, 23.854], [3.312, 6.214, 20.189], [1.733, 6.257, 23.891], [0.964, 9.294, 19.432], [6.986, 6.273, 23.905], [1.736, 2.758, 23.89], [0.618, 6.03, 19.75], [4.59, 4.517, 21.889], [0.588, 8.01, 23.468], [4.586, 1.015, 21.891], [0.588, 4.51, 23.467], [2.319, 4.499, 19.462], [6.255, 8.924, 15.867], [4.543, 2.769, 23.846], [8.069, 4.762, 18.336], [3.344, 2.387, 16.885], [10.174, 7.82, 19.84], [2.355, 5.081, 17.359], [4.505, 1.364, 19.723], [6.852, 1.011, 14.985], [9.534, 4.51, 19.72], [9.833, 1.024, 21.88], [2.675, 2.536, 20.368], [9.838, 8.019, 21.884], [4.591, 8.009, 21.894], [9.791, 9.774, 23.837], [5.837, 4.52, 23.479], [8.424, 6.273, 22.372], [2.655, 10.232, 15.637], [7.308, 8.022, 22.086], [6.986, 2.771, 23.899], [6.983, 9.771, 23.896], [8.676, 9.718, 20.296], [6.08, 3.943, 18.127], [6.284, 2.429, 19.397], [2.06, 1.01, 22.075], [9.792, 6.268, 23.845], [8.646, 2.772, 20.317], [8.422, 2.774, 22.368], [3.176, 9.761, 22.374], [2.035, 0.949, 18.148], [5.821, 9.672, 17.793], [0.319, 9.931, 16.832], [9.835, 4.522, 21.883], [2.064, 8.008, 22.082], [7.308, 4.527, 22.088], [2.06, 4.509, 22.077], [0.646, 3.561, 19.049], [9.794, 2.77, 23.839], [5.839, 8.017, 23.481], [3.176, 2.762, 22.369], [7.208, 6.483, 16.568], [7.027, 2.773, 16.641], [7.325, 7.635, 15.251], [2.179, 1.182, 14.697], [2.25, 6.23, 15.959], [10.094, 8.356, 16.712], [7.553, 0.371, 17.544], [6.899, 4.374, 14.352], [6.012, 10.452, 19.648], [7.43, 5.112, 11.596], [7.334, 5.567, 13.217], [7.621, 6.576, 18.511], [9.201, 7.626, 18.056], [9.997, 1.128, 18.768], [3.572, 7.319, 15.952], [1.476, 2.144, 16.117], [4.534, 0.855, 17.64], [3.993, 3.371, 18.656], [6.574, 0.406, 13.299], [4.613, 4.115, 12.882], [2.893, 5.164, 14.531], [8.958, 8.423, 15.379], [0.202, 1.206, 17.077]]}, "structure_after_r2SCAN": {"cell_angstrom": [10.5, 10.5, 29.0], "elements": "Si O O O O Si O Si O O O O O O O O Si O O O O Si Si O Si Si Si Si O O O O O O O O O Si O O O Si Si O O O Si O Si Si Si Si O O Si O O O O O O O Si Si O O Si Si O Si O O Hf O O O Hf O O Hf O Hf Hf Hf O O O Hf Hf Hf O O O O O O O O O O O Hf O Hf Hf O O O Hf Hf O Hf O Hf O O O O O Hf Hf O O O O O Hf O O O O Hf Hf O Hf O O O O O O O Hf Hf O O W Al W Al O O O O Al Al O O O O O O Al O O O Al", "tags": "11111001100110100000000001110111011111111100100110011011011010110000000121211111112121121212121212212222112111111121222221222111221221112222122211111111111111111111111", "positions_angstrom": [[1.363, 9.632, 11.354], [5.672, 3.426, 10.495], [7.89, 9.952, 12.844], [1.678, 8.143, 10.845], [4.025, 10.409, 10.304], [8.188, 0.898, 6.744], [1.486, 5.811, 5.095], [3.938, 0.259, 11.869], [0.409, 6.276, 12.134], [5.612, 6.841, 7.092], [10.018, 4.666, 8.354], [8.709, 1.077, 11.064], [10.378, 4.244, 13.703], [2.063, 1.444, 7.715], [8.829, 6.415, 13.777], [3.98, 1.221, 5.766], [5.26, 0.381, 6.337], [0.76, 6.857, 7.41], [5.217, 0.581, 7.938], [10.128, 4.132, 5.848], [8.543, 2.496, 7.071], [6.962, 6.324, 7.89], [1.515, 7.2, 6.004], [6.756, 0.891, 5.932], [4.861, 9.972, 9.046], [1.643, 6.567, 11.123], [9.405, 2.313, 10.284], [7.856, 1.64, 16.216], [9.312, 0.175, 5.77], [3.85, 1.891, 11.796], [8.203, 3.306, 9.8], [3.037, 6.189, 11.911], [3.102, 7.544, 6.218], [10.444, 9.756, 12.105], [5.114, 10.288, 12.825], [2.523, 10.144, 12.379], [6.262, 9.432, 9.656], [0.662, 3.165, 12.747], [1.424, 10.547, 10.029], [10.297, 1.735, 9.048], [6.563, 5.436, 9.169], [5.078, 2.913, 11.882], [1.259, 4.335, 5.809], [4.125, 8.691, 8.353], [1.509, 5.762, 9.722], [7.865, 5.227, 7.025], [2.407, 1.551, 6.085], [0.695, 6.581, 14.784], [10.324, 5.866, 13.591], [0.943, 5.465, 8.232], [9.067, 4.085, 7.103], [7.73, 9.157, 9.055], [6.225, 2.227, 12.807], [0.387, 9.993, 7.634], [8.926, 10.065, 11.619], [1.031, 1.767, 13.421], [1.448, 0.438, 5.389], [8.717, 9.082, 10.336], [6.475, 7.224, 13.681], [7.754, 7.709, 8.323], [10.353, 3.048, 11.357], [8.077, 10.421, 8.089], [7.021, 4.338, 10.261], [3.145, 4.922, 12.911], [0.643, 8.482, 5.452], [5.111, 9.277, 6.013], [0.287, 9.986, 6.011], [4.492, 8.036, 6.896], [2.027, 2.975, 5.351], [0.948, 0.635, 8.635], [1.867, 4.512, 7.312], [2.066, 3.888, 12.369], [8.408, 10.046, 22.28], [1.282, 7.883, 16.836], [4.528, 10.039, 23.766], [3.817, 2.209, 14.846], [8.034, 1.208, 19.471], [4.822, 4.063, 16.336], [9.381, 1.878, 15.997], [2.288, 9.719, 17.324], [4.056, 8.817, 18.181], [4.86, 7.674, 19.622], [0.574, 1.284, 23.377], [1.201, 1.038, 19.9], [7.293, 1.297, 21.997], [8.496, 6.672, 20.128], [6.599, 8.339, 18.633], [5.825, 1.292, 23.391], [5.814, 3.14, 14.81], [3.166, 6.53, 22.286], [3.149, 10.575, 20.164], [1.719, 10.032, 23.805], [5.805, 6.052, 18.883], [4.528, 6.533, 23.768], [3.321, 6.483, 20.103], [1.72, 6.529, 23.805], [0.939, 9.569, 19.383], [6.973, 6.545, 23.819], [1.723, 3.03, 23.804], [0.606, 6.309, 19.688], [4.578, 4.789, 21.803], [0.576, 8.282, 23.382], [4.574, 1.287, 21.805], [0.575, 4.782, 23.381], [2.321, 4.772, 19.38], [6.306, 9.184, 15.752], [4.531, 3.041, 23.76], [8.07, 5.027, 18.238], [3.345, 2.632, 16.797], [10.15, 8.09, 19.756], [2.391, 5.359, 17.316], [4.5, 1.618, 19.63], [6.929, 1.215, 14.926], [9.527, 4.777, 19.626], [9.821, 1.296, 21.793], [2.658, 2.804, 20.288], [9.825, 8.29, 21.798], [4.578, 8.281, 21.808], [9.778, 10.045, 23.751], [5.824, 4.792, 23.393], [8.411, 6.545, 22.286], [2.646, 10.436, 15.592], [7.296, 8.293, 22.0], [6.974, 3.043, 23.813], [6.97, 10.043, 23.81], [8.649, 9.98, 20.214], [6.072, 4.198, 18.029], [6.274, 2.686, 19.307], [2.047, 1.282, 21.989], [9.779, 6.54, 23.759], [8.63, 3.056, 20.233], [8.409, 3.046, 22.282], [3.164, 10.033, 22.288], [1.991, 1.224, 18.072], [5.82, 9.924, 17.678], [0.299, 10.181, 16.796], [9.822, 4.794, 21.797], [2.051, 8.28, 21.996], [7.296, 4.798, 22.002], [2.047, 4.781, 21.991], [0.644, 3.839, 18.952], [9.781, 3.042, 23.753], [5.827, 8.289, 23.395], [3.164, 3.033, 22.283], [7.217, 6.744, 16.46], [7.03, 2.992, 16.583], [7.353, 7.873, 15.121], [2.189, 1.372, 14.643], [2.274, 6.443, 15.862], [10.12, 8.595, 16.618], [7.568, 0.612, 17.477], [6.896, 4.56, 14.292], [5.99, 10.699, 19.548], [7.437, 5.131, 11.569], [7.343, 5.73, 13.143], [7.615, 6.835, 18.394], [9.212, 7.865, 17.958], [9.984, 1.401, 18.716], [3.605, 7.509, 15.788], [1.49, 2.384, 16.019], [4.504, 1.076, 17.559], [3.985, 3.611, 18.564], [6.605, 0.523, 13.288], [4.607, 4.186, 12.836], [2.906, 5.3, 14.479], [9.009, 8.604, 15.272], [0.231, 1.465, 17.031]]}, "run_times": ["melt and quench of 2 cells with the learned potential PET-MAD, 64 runs (167 atoms): 2,477 to 5,431 s each on 4 vCPUs (AMD EPYC, Intel Xeon).", "r²SCAN relaxation, 128 runs (167 atoms): 90 to 1,024 s each on 16 vCPUs (AMD EPYC, Intel Xeon).", "HSE06 single point, 4 runs (167 atoms): 403 to 511 s each on 16 vCPUs (AMD EPYC)."]}